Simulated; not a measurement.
{"formula": "RbLiSiF6", "space_group": "P312", "property": "Bader charges", "method": {"name": "r²SCAN, with Bader's analysis of the density", "program": "our DFT code", "known_error": "In our tests on over 100 crystals, our DFT code's and VASP's mean charges of an element differed by 0.01 e in the median, and by about 0.3 e at most, in perchlorates, where our DFT code's match a calculation with all the electrons."}, "notes": ["A Bader charge is not an oxidation state: in a salt it's usually smaller, and in an alloy it also counts how the atoms share the space.", "Our own script averages the atoms' charges, and gives any maximum of the density on a bond between two like atoms of a non-metal or metalloid to those atoms.", "The remaining notes are on the crystal's structure and ground state.", "The gap of a halide in r²SCAN is typically 25 to 35% too narrow, by our tests."], "values": {"mean_charges_e": {"Rb": 0.94, "Li": 0.92, "Si": 3.41, "F": -0.88}, "mean_basin_volumes_Å3": {"Rb": 26.4, "Li": 3.0, "Si": 2.3, "F": 15.0}}, "structure": {"cell": {"a": 5.017, "c": 6.01}, "sites": [["Rb", "1a", 0, 0, 0], ["Li", "1d", "1/3", "2/3", 0.5], ["Si", "1f", "2/3", "1/3", 0.5], ["F", "6l", 0.3993, 0.0479, 0.6624]], "relaxed_in": "r²SCAN", "starting_structure": "a calculated one from the Alexandria database"}, "ground_state": {"method": "r²SCAN", "program": "our DFT code", "energy_above_hull_meV_per_atom": 17, "magnetic_order": "none"}, "notes_on_the_results": {"notes": ["The basins leave out 7% of the cell, where the density is under 0.001 electrons per bohr³."]}, "run_times": {"this_property": ["Our DFT code, r²SCAN single point with Bader charges (9 atoms, 294 k-points): 14 s on 4 vCPUs (Intel Xeon)."]}}